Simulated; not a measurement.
{"formula": "Pt7CuBi2Sb2", "space_group": "I4/mmm", "property": "Bader charges", "method": {"name": "r²SCAN, with Bader's analysis of the density", "program": "our DFT code", "known_error": "In our tests on over 100 crystals, our DFT code's and VASP's mean charges of an element differed by 0.01 e in the median, and by about 0.3 e at most, in perchlorates, where our DFT code's match a calculation with all the electrons."}, "notes": ["Sites are numbered by element in the order of the structure's list, and are given only where an element's atoms differ by 0.05 e or more.", "A Bader charge is not an oxidation state: in a salt it's usually smaller, and in an alloy it also counts how the atoms share the space.", "Our own script averages the atoms' charges, and gives any maximum of the density on a bond between two like atoms of a non-metal or metalloid to those atoms.", "Electrons between the atoms, as in an electride, count as an atom's unless the density has a maximum there.", "The values leave out spin–orbit coupling."], "structure": {"cell": {"a": 3.964, "c": 31.495}, "sites": [["Pt", "2a", 0, 0, 0], ["Pt", "4e", 0, 0, 0.1986], ["Pt", "8g", 0, 0.5, 0.0612], ["Cu", "2b", 0, 0, 0.5], ["Bi", "4e", 0, 0, 0.2871], ["Sb", "4e", 0, 0, 0.1158]], "relaxed_in": "r²SCAN", "starting_structure": "a calculated one from the Alexandria database"}, "values": {"mean_charges_e": {"Pt": -0.49, "Cu": 0.51, "Bi": 0.68, "Sb": 0.78}, "charges_of_unlike_sites_e": {"Pt1": -0.28, "Pt2": -0.82, "Pt3": -0.38}, "mean_basin_volumes_Å3": {"Pt": 20.2, "Cu": 10.3, "Bi": 24.2, "Sb": 23.6}}, "ground_state": {"method": "r²SCAN", "program": "our DFT code", "energy_above_hull_meV_per_atom": 33, "magnetic_order": "none"}, "run_times": {"this_property": ["Our DFT code, r²SCAN single point with Bader charges (12 atoms, 400 k-points): 69 s on 4 vCPUs (Intel Xeon)."]}}